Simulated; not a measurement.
{"material": "amorphous SiO₂/largely crystalline HfO₂ with an oxide layer of Ra, at 3.6×10¹⁴ cations/cm²", "family": "thinner and thicker dipole layers between amorphous silica and largely crystalline hafnia", "design": {"dopant": "Ra", "codopant": null, "share": 50, "cations": 4}, "added_cations_1e14_per_cm2": {"Ra": 3.63}, "method": "Learned potentials made this structure. NEP89 quenched the two films, and PET-MAD relaxed them, and then, with every mass set to 25 u, melted the middle of the stack at 5000 K, held it at 3200 K for 4.5 ps, cooled it to 1400 K in 9 ps and then to 100 K, and relaxed it. r²SCAN at 500 eV (PAW, Γ point, dipole correction) then relaxed it for up to 12 steps, towards 0.12 eV/Å. Atoms tagged 0 stayed where the potentials put them, and those tagged 2 moved as one body. The undoped stacks' and crystalline oxides' values were calculated beforehand in the DFT code, with the same PAW files. A threshold shift is the vacuum step of a blank, which is the same stack with a layer of HfO₂, less this stack's. The blank's layer has as many cations as this one. What HSE06 adds to the blank is taken from a blank with eight. No cell was tested for whether bonds still join the silica to the hafnia.", "check_against_measurements": "At this dose the method failed its check. With La, Al and Y, mean shifts from the blank were 0.165 V off, where predicting no shift gives 0.166, though the three came out in the measured order. From the stack with no layer, which wasn't the check's zero, they were 0.05 V off. The measured values were interpolated or scaled from other doses, and the other elements and quantities are unchecked at this one. No measured shift was compared for Ra.", "limits": "There is no silicon channel, gate metal or fixed charge, and the layer was put at the interface by hand. The potentials have no explicit long-range electrostatics. PET-MAD's energies favour large dipoles more than r²SCAN's do, so it probably exaggerates differences between layers. The slab's free faces can set its gap. The melt's height is fixed by an assumed volume for each oxide, which the added thickness mostly repeats.", "note": "This is one small glass. Its step scatters from glass to glass by 0.6 to 1.2 V, depending on the layer, so only the mean of many is a prediction. A state's shares are as the DFT code divides it among the atoms, and another division would give other shares.", "zero_of_the_shifts": "The blank only adds HfO₂ to HfO₂, which should shift nothing, yet its vacuum step lies 0.21 ± 0.05 V from that of the stack with no layer, for an unknown cause. So the zero of these shifts is unsure by about that much, and those from the blank were mostly more negative than the measured ones.", "threshold_shift_of_all_cells_V": {"mean": -0.875, "standard_error": 0.082, "cells": 128, "mean_from_the_stack_with_no_layer": -0.662}, "r2SCAN": {"vacuum_step_hafnia_less_silica_eV": -0.587, "slab_gap_eV": 4.111, "highest_filled_state_shares": {"Si": 0.0, "O": 0.94, "Hf": 0.04, "Ra": 0.01}, "lowest_empty_state_shares": {"Si": 0.06, "O": 0.51, "Hf": 0.24, "Ra": 0.19}, "threshold_shift_V": -0.972, "largest_force_left_eV_per_angstrom": 0.076, "dopants": {"Ra": {"effective_coordination_number": 5.71, "oxygen_bond_angstrom": 2.781, "share_of_its_oxygens_on_Si": 0.59, "share_of_its_oxygens_on_Hf": 0.47}}, "Si_O_Si_bridges": 45, "oxygens_on_one_Si": 6, "O_O_bonds": 0}, "structure_from_the_learned_potentials": {"cell_angstrom": [10.5, 10.5, 28.0], "elements": "Si O Si O Si O Si Si O O O Si O Si O O O Si O O O O Si O Si O O O O Si O O O O O O Si Si Si Si Si O O O O O Si O O O O O O O O O Si O O O Si Si O O O Si O Si O O Si Si O O Hf Hf O O Hf O Hf O O O O Hf Hf O Hf O Hf O O Hf O O O O O Hf O Hf O O O O Hf O O O O Hf O O Hf O O Hf Hf O O Hf O Hf Hf O Hf O O O Hf O O O Hf O O O O O O Hf Hf O Ra Ra O O Ra Ra O O", "tags": "01010000111111011111110110011001001011101000011110000010000101001101001012122112212112211222111221112121111122121111221112221212122122122212122211111111", "positions_angstrom": [[3.743, 9.258, 7.17], [5.52, 4.021, 10.445], [0.996, 9.025, 6.329], [3.003, 3.37, 10.562], [5.669, 6.847, 7.336], [3.729, 0.395, 7.384], [1.188, 6.043, 6.009], [9.689, 3.949, 5.778], [8.246, 8.355, 13.096], [2.874, 8.443, 12.456], [8.419, 2.48, 10.334], [8.746, 1.298, 9.26], [1.478, 7.597, 10.154], [0.363, 5.33, 11.469], [6.398, 7.084, 8.761], [8.461, 8.043, 10.471], [5.447, 5.322, 12.805], [6.388, 4.755, 11.576], [0.311, 4.903, 9.901], [9.571, 0.266, 10.321], [7.508, 3.846, 12.272], [0.77, 3.845, 12.033], [3.985, 4.706, 6.13], [6.937, 1.299, 12.332], [1.575, 2.81, 11.05], [5.349, 4.508, 5.205], [6.988, 3.467, 7.038], [0.788, 2.18, 9.79], [5.028, 2.862, 13.41], [10.188, 5.199, 8.443], [9.614, 4.097, 7.405], [9.34, 1.971, 12.911], [8.946, 6.193, 8.728], [3.477, 3.138, 6.369], [1.58, 6.164, 12.15], [4.702, 2.614, 8.451], [5.189, 4.351, 14.148], [9.19, 7.791, 11.957], [4.487, 2.85, 10.055], [4.295, 1.884, 7.066], [5.315, 1.47, 12.567], [2.595, 9.152, 6.021], [4.532, 5.652, 7.381], [8.241, 4.316, 5.072], [0.747, 9.041, 7.939], [1.44, 1.371, 11.904], [1.635, 7.759, 11.783], [0.188, 8.474, 12.191], [9.542, 6.145, 11.912], [8.18, 1.117, 6.034], [0.695, 7.567, 5.662], [9.844, 1.242, 8.044], [0.072, 10.287, 5.84], [0.232, 5.026, 5.192], [1.691, 10.14, 10.073], [2.716, 5.594, 5.605], [6.854, 4.629, 5.887], [5.634, 1.477, 6.254], [7.288, 1.22, 8.445], [4.747, 1.571, 11.021], [9.772, 1.103, 6.392], [8.158, 2.382, 11.969], [5.046, 8.304, 6.833], [3.22, 8.6, 8.563], [7.082, 6.008, 10.873], [7.757, 6.823, 9.634], [6.85, 6.189, 6.397], [1.753, 8.819, 9.165], [0.929, 5.877, 7.62], [10.278, 2.436, 5.594], [0.627, 0.72, 10.559], [7.044, 1.832, 6.949], [3.89, 4.602, 15.05], [3.007, 2.985, 20.915], [5.463, 1.223, 17.751], [1.758, 6.477, 22.501], [5.861, 4.732, 22.925], [9.461, 6.468, 17.36], [2.759, 9.94, 18.818], [0.612, 4.728, 22.928], [1.759, 2.979, 22.501], [4.135, 1.234, 19.304], [8.256, 2.979, 20.915], [4.092, 10.126, 17.24], [9.354, 4.692, 19.298], [9.67, 8.227, 21.397], [7.008, 2.98, 22.502], [4.738, 0.241, 13.377], [2.811, 3.027, 18.791], [0.614, 8.228, 22.922], [4.421, 8.231, 21.397], [5.535, 9.981, 21.112], [4.154, 4.668, 19.174], [5.352, 4.513, 17.012], [9.497, 3.025, 17.309], [0.613, 1.23, 22.924], [8.255, 6.482, 20.915], [9.37, 1.214, 19.162], [4.148, 2.832, 17.23], [5.319, 8.43, 17.198], [3.054, 4.733, 22.873], [8.08, 6.457, 18.834], [0.284, 6.476, 21.112], [6.67, 2.732, 17.186], [4.162, 8.283, 19.136], [1.634, 4.77, 19.184], [8.042, 9.992, 18.737], [9.38, 8.264, 19.296], [0.286, 2.98, 21.111], [3.005, 9.979, 20.914], [0.541, 1.09, 15.471], [9.671, 4.728, 21.398], [9.46, 9.925, 17.277], [5.126, 8.359, 15.28], [0.219, 1.238, 17.408], [1.648, 8.157, 19.205], [8.305, 1.233, 22.873], [1.757, 9.978, 22.498], [0.269, 8.155, 17.79], [1.491, 6.474, 17.249], [6.667, 10.168, 17.132], [9.671, 1.23, 21.397], [5.863, 1.23, 22.927], [7.007, 6.48, 22.5], [8.033, 2.944, 18.712], [3.055, 8.23, 22.872], [2.994, 6.449, 18.763], [3.055, 1.231, 22.866], [6.915, 4.915, 18.36], [8.302, 4.731, 22.87], [4.421, 4.731, 21.398], [6.879, 1.198, 19.182], [8.306, 8.23, 22.873], [8.255, 9.981, 20.916], [0.242, 4.778, 17.786], [5.534, 2.98, 21.113], [3.006, 6.48, 20.915], [5.864, 8.232, 22.924], [4.545, 6.446, 17.324], [0.282, 9.979, 21.111], [6.964, 8.054, 18.425], [4.423, 1.23, 21.396], [7.009, 9.98, 22.502], [5.534, 6.482, 21.11], [5.588, 8.192, 12.769], [2.766, 9.679, 14.757], [6.346, 4.583, 15.248], [1.458, 9.697, 17.211], [8.618, 0.146, 14.576], [1.772, 3.176, 14.533], [1.465, 3.242, 17.16], [1.673, 1.24, 18.821]]}, "structure_after_r2SCAN": {"cell_angstrom": [10.5, 10.5, 28.0], "elements": "Si O Si O Si O Si Si O O O Si O Si O O O Si O O O O Si O Si O O O O Si O O O O O O Si Si Si Si Si O O O O O Si O O O O O O O O O Si O O O Si Si O O O Si O Si O O Si Si O O Hf Hf O O Hf O Hf O O O O Hf Hf O Hf O Hf O O Hf O O O O O Hf O Hf O O O O Hf O O O O Hf O O Hf O O Hf Hf O O Hf O Hf Hf O Hf O O O Hf O O O Hf O O O O O O Hf Hf O Ra Ra O O Ra Ra O O", "tags": "01010000111111011111110110011001001011101000011110000010000101001101001012122112212112211222111221112121111122121111221112221212122122122212122211111111", "positions_angstrom": [[3.743, 9.258, 7.17], [5.689, 3.692, 10.485], [0.996, 9.025, 6.329], [3.123, 3.228, 10.622], [5.669, 6.847, 7.336], [3.729, 0.395, 7.384], [1.188, 6.043, 6.009], [9.689, 3.949, 5.778], [8.161, 8.011, 13.2], [2.78, 8.397, 12.345], [8.563, 2.483, 10.339], [8.758, 1.286, 9.263], [1.41, 7.511, 10.087], [0.376, 5.212, 11.43], [6.398, 7.084, 8.761], [8.369, 7.91, 10.565], [5.366, 4.996, 12.8], [6.421, 4.539, 11.627], [0.316, 4.812, 9.858], [9.584, 0.218, 10.285], [7.61, 3.742, 12.342], [0.828, 3.74, 11.96], [3.985, 4.706, 6.13], [7.051, 1.153, 12.1], [1.672, 2.699, 11.04], [5.349, 4.508, 5.205], [6.988, 3.467, 7.038], [0.921, 2.076, 9.75], [5.034, 2.508, 13.151], [10.188, 5.199, 8.443], [9.614, 4.097, 7.405], [9.372, 1.861, 12.975], [8.946, 6.193, 8.728], [3.477, 3.138, 6.369], [1.569, 6.079, 12.081], [4.702, 2.614, 8.451], [5.0, 3.893, 14.036], [9.114, 7.58, 12.027], [4.56, 2.64, 10.072], [4.295, 1.884, 7.066], [5.429, 1.14, 12.376], [2.595, 9.152, 6.021], [4.532, 5.652, 7.381], [8.241, 4.316, 5.072], [0.747, 9.041, 7.939], [1.446, 1.281, 11.911], [1.545, 7.673, 11.729], [0.087, 8.315, 12.169], [9.522, 5.951, 11.901], [8.18, 1.117, 6.034], [0.695, 7.567, 5.662], [9.844, 1.242, 8.044], [0.072, 10.287, 5.84], [0.232, 5.026, 5.192], [1.684, 10.039, 10.116], [2.716, 5.594, 5.605], [6.854, 4.629, 5.887], [5.634, 1.477, 6.254], [7.288, 1.22, 8.445], [4.765, 1.233, 10.854], [9.772, 1.103, 6.392], [8.244, 2.289, 11.973], [5.046, 8.304, 6.833], [3.22, 8.6, 8.563], [7.005, 5.82, 10.836], [7.715, 6.72, 9.669], [6.85, 6.189, 6.397], [1.741, 8.76, 9.163], [0.929, 5.877, 7.62], [10.278, 2.436, 5.594], [0.641, 0.65, 10.552], [7.044, 1.832, 6.949], [3.643, 3.908, 14.884], [2.701, 2.219, 20.755], [5.181, 0.48, 17.623], [1.452, 5.711, 22.341], [5.555, 3.966, 22.765], [9.176, 5.698, 17.209], [2.463, 9.172, 18.656], [0.306, 3.962, 22.768], [1.453, 2.213, 22.341], [3.847, 0.485, 19.163], [7.95, 2.213, 20.756], [3.816, 9.392, 17.125], [9.052, 3.931, 19.154], [9.364, 7.461, 21.237], [6.702, 2.214, 22.342], [5.056, -0.124, 13.241], [2.518, 2.248, 18.642], [0.308, 7.462, 22.762], [4.115, 7.465, 21.237], [5.23, 9.215, 20.952], [3.864, 3.9, 19.005], [5.028, 3.771, 16.872], [9.174, 2.277, 17.14], [0.308, 0.464, 22.764], [7.949, 5.716, 20.755], [9.082, 0.456, 19.004], [3.839, 2.061, 17.07], [5.017, 7.693, 17.013], [2.749, 3.967, 22.714], [7.784, 5.705, 18.66], [-0.022, 5.71, 20.952], [6.366, 1.995, 17.017], [3.861, 7.521, 18.997], [1.35, 4.019, 19.077], [7.762, 9.228, 18.552], [9.1, 7.51, 19.122], [-0.02, 2.214, 20.951], [2.699, 9.213, 20.754], [0.225, 0.442, 15.344], [9.365, 3.962, 21.238], [9.158, 9.178, 17.096], [4.797, 7.718, 15.132], [-0.049, 0.474, 17.28], [1.341, 7.399, 19.021], [8.0, 0.467, 22.713], [1.451, 9.212, 22.339], [-0.02, 7.408, 17.591], [1.197, 5.682, 17.114], [6.384, 9.442, 16.975], [9.365, 0.464, 21.238], [5.557, 0.464, 22.767], [6.701, 5.714, 22.34], [7.732, 2.21, 18.543], [2.75, 7.464, 22.712], [2.694, 5.695, 18.604], [2.749, 0.465, 22.707], [6.617, 4.154, 18.237], [7.996, 3.965, 22.71], [4.115, 3.965, 21.238], [6.599, 0.455, 19.033], [8.0, 7.464, 22.714], [7.949, 9.215, 20.756], [-0.041, 4.019, 17.694], [5.229, 2.214, 20.953], [2.7, 5.714, 20.755], [5.558, 7.466, 22.764], [4.242, 5.704, 17.191], [-0.024, 9.213, 20.952], [6.69, 7.295, 18.217], [4.117, 0.464, 21.236], [6.703, 9.214, 22.342], [5.228, 5.716, 20.95], [5.425, 7.8, 12.624], [2.667, 9.626, 14.641], [6.115, 4.05, 15.199], [1.177, 8.971, 17.036], [8.163, -0.153, 14.539], [1.019, 2.756, 14.464], [1.139, 2.436, 17.112], [1.391, 0.452, 18.714]]}, "run_times": ["melt and quench of 2 cells with the learned potential PET-MAD, 64 runs (152 atoms): 1,861 to 4,522 s each on 4 vCPUs (AMD EPYC, Intel Xeon).", "r²SCAN relaxation, 128 runs (152 atoms): 225 to 1,373 s each on 16 vCPUs (AMD EPYC, Intel Xeon).", "HSE06 single point, 4 runs (152 atoms): 377 to 443 s each on 16 vCPUs (AMD EPYC)."]}